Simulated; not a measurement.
{"formula": "MgCrF5", "space_group": "Immm", "property": "orbital make-up of the electronic states", "method": {"name": "r²SCAN+U (U = 1 eV on Cr), with Löwdin's projections of the states", "program": "our DFT code", "known_error": "In our tests on eleven compounds of Cr to Ni, VASP's U, which acts on other orbitals than our DFT code's, gave the d states 1 to 9 points more of the valence edge, in one made the lowest empty state another band's, and moved the d states' centre up by up to 0.4 eV and the anion's p down by up to 0.6 in the five where those were compared, while another choice of orbitals often changes a share by 10 to 60% of itself."}, "notes": ["Our DFT code projects the states on free atoms' orbitals, made orthogonal by Löwdin's method, and our own script averages over energy, so counts and shares are approximate.", "A shell's centre is the mean energy of the middle 80% of its filled states, over all its element's atoms, and its marks are the means around their 10% and 90% points. Its count includes its share of the bonds, so a formally empty shell has one too.", "What a shell has below the lowest energy that is counted, as in the 2s bands of N, O and F, is left out, so its count can be short.", "Energies are from the valence-band top, and states are counted down to −12 eV. A shell may have gaps between its marks, so its centre is a mean and needn't be a level. Weight in a distant band can pull a mark far out, and the centre too.", "The U lowers the filled states of the shell that it acts on and raises the empty ones, so these figures depend on its size.", "The shares of the highest filled and the lowest empty state are means over any states that are degenerate with them. Those within 0.3 eV can differ, since a flatter band nearby can outweigh that state.", "The rest of the states lies in shells that aren't named, such as most elements' outer s, or in no orbital, as between the atoms. Most metals' empty p shells aren't projected on, so their neighbours' counts and shares take in part of that weight.", "The remaining notes are on the crystal's structure and ground state.", "In our tests on five chlorides and bromides, the gap in r²SCAN with a U was up to 1.5 eV too narrow. We have tested no fluoride, whose gap may be several eV too narrow.", "r²SCAN+U can choose the wrong magnetic order, or give one to a crystal that really has none."], "structure": {"cell": {"a": 3.699, "b": 6.268, "c": 7.553}, "sites": [["Mg", "2a", 0, 0, 0], ["Cr", "2c", 0.5, 0.5, 0], ["F", "2d", 0.5, 0, 0.5], ["F", "4h", 0, 0.3061, 0.5], ["F", "4i", 0, 0, 0.2491]], "relaxed_in": "r²SCAN+U (U = 1 eV on Cr)", "starting_structure": "a calculated one from the Alexandria database"}, "values": {"filled_shells": {"Cr 3d": {"electrons_per_atom": 3.8, "centre_eV": -2.13, "lower_mark_eV": -5.6, "upper_mark_eV": -0.1}, "F 2p": {"electrons_per_atom": 5.7, "centre_eV": -3.76, "lower_mark_eV": -5.6, "upper_mark_eV": -2.3}}, "shares_within_0.3_eV_of_the_valence_band_top_percent": {"Cr 3d": 67, "F 2p": 29, "the rest": 4}, "shares_within_0.3_eV_of_the_conduction_band_bottom_percent": {"Cr 3d": 80, "F 2p": 9, "the rest": 11}, "shares_of_the_highest_filled_state_percent": {"Cr 3d": 66, "F 2p": 32, "the rest": 2}, "shares_of_the_lowest_empty_state_percent": {"Cr 3d": 81, "F 2p": 6, "the rest": 13}}, "ground_state": {"method": "r²SCAN+U", "program": "our DFT code", "energy_above_hull_meV_per_atom": 86, "magnetic_order": "antiferromagnetic"}, "notes_on_the_results": {"notes": ["The remaining notes are on the crystal's structure and ground state.", "Another structure of this formula, one built by analogy with a form of BaCrF₅, in space group P2_12_12_1, lies 42 meV per atom below the crystal."]}, "run_times": {"this_property": ["Our DFT code, r²SCAN+U single point with density of states (14 atoms, 100 k-points, 1,296-point k-mesh for the density of states, spin-polarised): 28 s on 16 vCPUs (Intel Xeon)."]}}